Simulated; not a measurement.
{"formula": "Cs2Eu(CO3)2", "space_group": "R-3m", "property": "effective masses", "method": {"name": "r²SCAN without spin–orbit coupling or phonons, as the bare bands' conductivity masses, averaged over each edge's carriers at 300 K", "program": "The DFT code and BoltzTraP2 26.3.1", "known_error": "We have no test on magnets or on bands as narrow as its holes', whose masses depend strongly on the functional, and whose real carriers often hop as small polarons."}, "notes": ["A carrier's mass is the harmonic mean over directions.", "The distance to the next band is the least at one k-point, among the states within 0.1 eV of the edge.", "A density-of-states mass is that of one band with both spins which would hold as many carriers.", "Spin–orbit coupling on its heavy atoms can change the masses markedly.", "The moments are held in their order, which a real crystal may have lost at 300 K. Another order, even of nearly the same energy, can halve or double a heavy mass.", "Values are capped at 50 mₑ. A heavier mass is only rough, and the interpolation's noise can make it far too light.", "r²SCAN puts europium's filled 4f states too high, so the holes here may be theirs where a real crystal's aren't.", "Coordinates of k are in the reciprocal axes of the conventional cell.", "The remaining notes are on the crystal's structure and ground state.", "r²SCAN can make the volume of a compound of divalent Eu 5% too small.", "r²SCAN puts europium's filled 4f states too high, so the real gap may be much wider than r²SCAN's.", "r²SCAN can choose the wrong magnetic order, or give one to a crystal that really has none."], "caution": "Some of these results are doubtful; see the notes after them.", "structure": {"cell": {"a": 5.777, "c": 19.791}, "sites": [["Cs", "6c", 0, 0, 0.2134], ["Eu", "3a", 0, 0, 0], ["C", "6c", 0, 0, 0.4044], ["O", "18h", 0.1291, 0.8709, 0.5954]], "relaxed_in": "r²SCAN", "starting_structure": "a calculated one from the Open Quantum Materials Database"}, "values": {"electron_mass_mₑ": 0.93, "electron_masses_by_direction_mₑ": {"in the ab plane": 0.71, "along c": 2.4}, "electron_density_of_states_mass_mₑ": 0.7, "effective_density_of_conduction_states_at_300_K_per_cm3": 1.5e+19, "conduction_bottom_at": "zone-boundary point k = (0, 0, 1.5)", "distance_to_the_next_conduction_band_of_its_spin_eV": 0.67, "distance_to_the_conduction_bottom_of_the_other_spin_eV": 0.36, "hole_mass_mₑ": 41, "hole_masses_by_direction_mₑ": {"in the ab plane": 28, "along c": "over 50"}, "hole_density_of_states_mass_mₑ": 23, "effective_density_of_valence_states_at_300_K_per_cm3": 2.8e+21, "valence_top_at": "near k = (0.36, 0.29, 0.39)", "distance_to_the_next_valence_band_of_its_spin_eV": 0.0, "distance_to_the_valence_top_of_the_other_spin_eV": "over 3"}, "ground_state": {"method": "r²SCAN", "program": "dft", "energy_above_hull_meV_per_atom": 12, "magnetic_order": "ferromagnetic", "kind_of_order_is_decided_in_this_method": false}, "notes_on_the_results": {"notes": ["Holes, whose edge lies at a point near k = (0.36, 0.29, 0.39): 27.7 mₑ in the ab plane and 740 along c, with a harmonic mean of 40.8. Their density-of-states mass, that of one band with both spins which would hold as many carriers as all their valleys do, is 23.1 mₑ. At the edge's own wavevector, the next band of its spin lies 0.08 eV lower. Among the states within 0.1 eV of the edge, that vertical distance falls to zero. The other spin's edge lies about 3.91 eV lower.", "The gap of these bands, 0.80 eV, is well under HSE06's, 2.94, so their edges may be other states than the real ones, or have other shapes.", "The remaining notes are on the crystal's structure and ground state.", "The magnetic order is undecided, since the lowest states are too close to rank with confidence.", "The gap depends on the order: in r²SCAN and on the same k-points, another state, with opposed spins and no net moment, has a gap that is 0.11 eV wider."]}, "run_times": {"this_property": ["r²SCAN single point with band energies, 5 runs (11 atoms, 242 k-points, spin-polarised): from 12 s (bands at 97 k-points) to 37 s (bands at 320 k-points) on 16 vCPUs (Intel Xeon), summing to 94 s.", "r²SCAN single point with band energies (11 atoms, 242 k-points, bands at 1 k-point, spin-polarised): 20 s on 4 vCPUs (Intel Xeon).", "BoltzTraP2, band interpolation and Boltzmann transport (11 atoms, 10 bands, 220 irreducible k-points): 10 s on 4 vCPUs (AMD EPYC).", "Together these used 27 vCPU-minutes."]}}